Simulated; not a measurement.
{"formula": "FeP2O7", "space_group": "P2_1", "property": "band gap", "method": {"name": "HSE06, without phonons or spin–orbit coupling", "program": "dft", "known_error": "In our tests on 44 magnetic insulators of 3d metals, HSE06 missed the measured gap, mostly an edge of absorption, by 0.7 eV on average, and was usually too wide."}, "notes": ["Those differ slightly, which adds to the error of any difference between the runs, and can by itself fail a check.", "HSE06 can hold up moments and open a false gap in a compound that is really a metal, as many with one d electron or a mixed valence are.", "Coordinates of k are in the reciprocal axes of the conventional cell.", "The remaining notes are on the crystal's structure and ground state.", "r²SCAN+U can choose the wrong magnetic order, or give one to a crystal that really has none."], "values": {"band_gap_eV": 0.58, "gap_type": "indirect", "valence_top_at": "zone-boundary point k = (0, 0, 0.5)", "conduction_bottom_at": "zone-boundary point k = (0.5, 0, −0.5)", "least_direct_gap_eV": 0.82, "least_direct_gap_at": "zone-boundary point k = (0, 0, 0.5)", "sizes_of_the_largest_moments_within_atomic_spheres_μB": {"Fe": 4.08, "O": 0.26}}, "structure": {"cell": {"a": 4.979, "b": 8.231, "c": 6.852, "beta": 104.73}, "sites": [["Fe", "2a", 0.2161, 0, 0.2325], ["P", "2a", 0.2598, 0.7398, 0.6143], ["P", "2a", 0.3719, 0.3139, -0.0002], ["O", "2a", 0.0234, 0.6719, 0.6931], ["O", "2a", 0.1321, 0.4335, 0.966], ["O", "2a", 0.1464, 0.8441, 0.4321], ["O", "2a", 0.2809, 0.14, 0.0094], ["O", "2a", 0.4346, 0.8601, 0.7828], ["O", "2a", 0.4506, 0.6033, 0.583], ["O", "2a", 0.464, 0.8362, 0.1566]], "relaxed_in": "r²SCAN+U (U = 2.5 eV on Fe)", "starting_structure": "a calculated one from the Alexandria database"}, "ground_state": {"method": "r²SCAN+U", "program": "dft", "energy_above_hull_meV_per_atom": 96, "band_gap_eV": 0.23, "magnetic_order": "antiferromagnetic"}, "run_times": {"this_property": ["HSE06 single point with band energies, 2 runs (20 atoms, 36 k-points, spin-polarised): 86 s (bands at 6 k-points) and 1.9 min (bands at 7 k-points) on 16 vCPUs (AMD EPYC).", "PBEsol+U single point, 2 runs (20 atoms, 12 k-points, spin-polarised): 12 to 13 s each on 4 vCPUs (AMD EPYC).", "PBEsol+U search for the lowest filling of the orbitals (20 atoms, 12 k-points, spin-polarised, light settings): 21 s on 4 vCPUs (AMD EPYC).", "HSE06 single point with band energies (20 atoms, 36 k-points, bands at 6 k-points, spin-polarised): 6.7 min on 16 vCPUs (AMD EPYC).", "Together these used 2.7 vCPU-hours."]}}